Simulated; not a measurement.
{"formula": "ZnCoTe3O8", "space_group": "C2", "property": "refractive index and optical absorption", "method": {"name": "r²SCAN+U by independent particles, moved to HSE06's gap, without excitons, local fields, phonons or spin–orbit coupling", "program": "dft", "known_error": "We have no test on magnets, and in our tests on 54 other crystals with direct gaps over 1.2 eV, it missed the refractive index measured below the gap by 3% on average."}, "notes": ["In a magnet one shift for all transitions is crude, and those within an ion's own shell, which colour many such crystals, are missing. If p, d or f levels of Te form a band edge, spin–orbit coupling mixes them, which can brighten a weak or forbidden transition, though not one that parity forbids.", "The onsets share the error of HSE06's gap. In our tests on 44 magnetic insulators of 3d metals, HSE06 missed the measured gap, mostly an edge of absorption, by 0.7 eV on average, and was usually too wide.", "The remaining notes are on the crystal's structure and ground state.", "In our tests on oxides, the gap in r²SCAN with a U missed measured ones by 0.5 eV on average, and was about as often too wide as too narrow.", "r²SCAN+U can choose the wrong magnetic order, or give one to a crystal that really has none."], "structure": {"cell": {"a": 12.734, "b": 5.203, "c": 11.71, "beta": 99.25}, "sites": [["Zn", "4c", 0.2284, 0, 0.0956], ["Co", "4c", 0.2284, 0.5843, 0.5997], ["Te", "2a", 0, 0.651, 0], ["Te", "2b", 0, 0.9392, 0.5], ["Te", "4c", 0.1358, 0.5923, 0.306], ["Te", "4c", 0.1369, 0.9879, 0.8026], ["O", "4c", 0.0798, 0.7145, 0.6059], ["O", "4c", 0.0807, 0.8765, 0.1046], ["O", "4c", 0.113, 0.6774, 0.8888], ["O", "4c", 0.1142, 0.905, 0.3911], ["O", "4c", 0.1945, 0.4114, 0.4405], ["O", "4c", 0.2006, 0.1641, 0.9374], ["O", "4c", 0.2364, 0.2711, 0.7146], ["O", "4c", 0.2383, 0.2971, 0.2206]], "relaxed_in": "r²SCAN+U (U = 2.3 eV on Co)", "starting_structure": "a calculated one from the Materials Project"}, "values": {"refractive_index_at_long_wavelengths": 2.03, "electronic_permittivity": 4.13, "refractive_index_at_589_nm": 2.09, "refractive_index_at_589_nm_by_polarisation": {"at 36° from a": 2.03, "along b": 2.05, "at 27° from c": 2.18}, "birefringence_at_long_wavelengths": 0.13, "birefringence_at_589_nm": 0.147, "abbe_number": 25, "onset_of_direct_absorption_at_1_per_μm_eV": 4.33, "onset_above_band_gap_eV": 0.24, "onset_of_direct_absorption_at_10_per_μm_eV": 4.82, "direct_absorption_at_589_nm_per_μm": 0, "efficiency_of_an_ideal_solar_cell_0.5_μm_thick_by_direct_absorption_percent": 0.0}, "ground_state": {"method": "r²SCAN+U", "program": "dft", "energy_above_hull_meV_per_atom": 0, "magnetic_order": "antiferromagnetic"}, "notes_on_the_results": {"notes": ["Every transition is moved up by 0.80 eV, which makes the least direct gap 4.10 eV, as in HSE06. That is also its band gap.", "The transition across r²SCAN+U's least direct gap is weak: its Kane energy 2|p|²/m is 0.02 eV, as a mean over polarisations. The first transition at that point whose mean Kane energy is 1 eV or more lies 1.30 eV higher.", "The polarisations' onsets lie close together: their spread, from where one reaches 1 per μm to where all do, is 0.08 eV.", "Up to 11 eV, the mean ε₂, smoothed by 0.1 eV, has a peak of 5.4 at 7.1 eV."]}, "run_times": {"this_property": ["HSE06 single point with band energies (52 atoms, 10 k-points, bands at 5 k-points, spin-polarised): 2.2 min on 32 vCPUs (AMD EPYC).", "r²SCAN+U single point with independent-particle optics (52 atoms, 49 k-points, 430 bands, k·p interpolation between the k-points, spin-polarised): 5.2 min on 16 vCPUs (AMD EPYC).", "r²SCAN+U single point with independent-particle optics (52 atoms, 49 k-points, 1 k-point for the optics, 103 empty bands, spin-polarised): 3.6 min on 16 vCPUs (AMD EPYC).", "Together these used 3.5 vCPU-hours."]}}